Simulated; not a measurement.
{"formula": "CsKCrO4", "space_group": "P2_1/m", "property": "effective masses", "method": {"name": "r²SCAN without spin–orbit coupling or phonons, as the bare bands' conductivity masses, averaged over each edge's carriers at 300 K", "program": "The DFT code and BoltzTraP2 26.3.1"}, "notes": ["A carrier's mass is the harmonic mean over directions.", "The distance to the next band is the least at one k-point, among the states within 0.1 eV of the edge.", "Values are capped at 50 mₑ. A heavier mass is only rough, and the interpolation's noise can make it far too light.", "Coordinates of k are in the reciprocal axes of the conventional cell.", "The remaining notes are on the crystal's structure and ground state.", "In a chromate or an alkali metal's vanadate, the gap in r²SCAN can be too wide, as four were by 15 to 23% in our tests."], "caution": "Some of these results are doubtful; see the notes after them.", "values": {"electron_mass_mₑ": 12, "electron_masses_by_direction_mₑ": {"along b": 8.4, "at 6° from a": 11, "at 6° from the normal to the ab plane": 29}, "electron_density_of_states_mass_mₑ": 17, "effective_density_of_conduction_states_at_300_K_per_cm3": 1.7e+21, "conduction_bottom_at": "near k = (0.5, 0.4, −0.5)", "distance_to_the_next_conduction_band_eV": 0.0, "hole_mass_mₑ": 7.0, "hole_masses_by_direction_mₑ": {"along b": 4.6, "along a": 5.1, "normal to the ab plane": "over 50"}, "hole_density_of_states_mass_mₑ": 10, "effective_density_of_valence_states_at_300_K_per_cm3": 8.1e+20, "valence_top_at": "zone-boundary point k = (0.5, 0, −0.5)", "distance_to_the_next_valence_band_eV": 0.0}, "structure": {"cell": {"a": 5.504, "b": 6.027, "c": 8.331, "beta": 104.62}, "sites": [["Cs", "2e", 0.189, 0.25, 0.1153], ["K", "2e", 0.7927, 0.25, 0.4822], ["Cr", "2e", 0.3903, 0.25, 0.72], ["O", "2e", 0.3072, 0.25, 0.5141], ["O", "2e", 0.6975, 0.25, 0.7829], ["O", "4f", 0.2773, 0.0268, 0.7868]], "relaxed_in": "r²SCAN", "starting_structure": "a calculated one from the Alexandria database"}, "ground_state": {"method": "r²SCAN", "program": "dft", "energy_above_hull_meV_per_atom": 15, "magnetic_order": "none"}, "notes_on_the_results": {"notes": ["Holes, whose edge lies at the zone-boundary point k = (0.5, 0, −0.5): 4.61 mₑ along b, 5.06 along a and 59 normal to the ab plane, with a harmonic mean of 6.95. Their density-of-states mass, with all bands and valleys, is 10.1 mₑ. At the edge's own wavevector, the next band lies 0.02 eV lower. Among the states within 0.1 eV of the edge, that vertical distance falls to zero.", "HSE06 puts the conduction bottom at zone-boundary point k = (0.5, 0, 0), so the electrons' masses may differ from these.", "HSE06 puts the valence top at zone-boundary point k = (0.5, 0, 0), so the holes' masses may differ from these."], "on_the_method": {"known_error": "We have no test on bands as narrow as its electrons' and holes', whose masses depend strongly on the functional, and whose real carriers often hop as small polarons."}}, "run_times": {"this_property": ["r²SCAN single point with band energies, 5 runs (14 atoms, 36 k-points): from 4 s (bands at 63 k-points) to 21 s (bands at 320 k-points) on 16 vCPUs, summing to 58 s.", "r²SCAN single point with band energies (14 atoms, 36 k-points, bands at 1 k-point): 10 s on 4 vCPUs (Intel Xeon).", "BoltzTraP2, band interpolation and Boltzmann transport (14 atoms, 10 bands, 372 irreducible k-points): 5 s on 4 vCPUs (AMD EPYC).", "Together these used 16 vCPU-minutes."]}}